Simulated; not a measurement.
{"subject": "Diffusion of Pb along the coincidence interface of Cu(111) with Ru(0001)", "series": ["Solutes and the host's own atoms diffusing along the coincidence interface of Cu(111) with Ru(0001), in which the moving element changes", "Diffusion of Pb along interfaces of Cu (fcc), in which the liner or cap changes"], "method": "Plane-wave PAW r²SCAN, at a cutoff of 450 eV, with no spin–orbit coupling, zero-point energy, tunnelling or entropy. The periodic cell has 417 sites and one defect, 15.8 Å from its images. Its size is fixed, as are the atoms at its second interface, 14.7 Å away through the Cu and 8.7 Å on the other side. The perfect crystal's cell has 108 sites, and meshes that are about as dense. A learned potential proposed the defect's forms and the hops between them, some of several atoms at once, from 4.5 Å into the Cu, where heights are negative, to 1.0 Å beyond the interface. The guest wasn't tried on the sites of the Ru or inside that, where it may lie lower. An optimiser of ours then relaxed on r²SCAN's forces the forms that might be lowest, and the forms and saddles of the lowest routes, aiming at 0.03 eV/Å, on 2 k-points and with a Gaussian smearing of 0.25 eV. Those runs had no spin. It passed by those of the host's hops that the potential, corrected by the case's DFT results, put about 0.3 eV or more under their route's top. Hops in which atoms pass from site to site in a ring round the cell were left out. Each relaxed hop was traced from end to end, in steps that move no atom by more than about 1 Å, so a short one may have no points but its ends and its top. No frequencies were calculated. Each energy is a single point on 12 k-points, with a search for lower electronic states, extrapolated from a smearing of 0.15 eV. There the program solves a few k-points and interpolates to the rest, and the search's trials take a coarser mesh. The other methods are such single points on r²SCAN's deciding structures, on 12 k-points, scaled to their own volume of Cu: PBEsol (360 eV, lengths × 0.9964) and RPBE (360 eV, lengths × 1.0269). Lengths, charges and moments are r²SCAN's. A route is a chain of hops that carries Pb on without end, at least partly along the named direction, and its migration barrier is its highest point over that defect's lowest form. A guest and its vacancy or extra atom travel together, within about half the cell's width, so routes on which they part are left out. Each activation energy counts from the lowest state in its own cell, so where the interface binds the mover it can have a higher one than the crystal and still carry more. An activation energy adds the cost of forming that defect from the lowest state of Pb in the same cell, with the host's atoms taken from or given to the perfect crystal.", "known_errors": "In random cases without a gap, a second search, twice as hard and on another potential, changed the easiest direction's value by 0.03 eV on average (2% of the mean value), and by over 0.1 eV in 4 of 32, and the other direction's by 0.02 eV on average (1% of the mean value), and by over 0.1 eV in 3 of 32. In tests, mostly of metals' grain boundaries, a new search in a cell of about twice the area changed the easiest direction's value by 0.15 eV on average (8% of the mean value), and by over 0.1 eV in 7 of 12, and the other direction's by 0.13 eV on average (6% of the mean value), and by over 0.1 eV in 3 of 11. One ordered boundary or interface at 0 K isn't a real one, which is more disordered and has many routes.", "lab_check": "This sort missed its lab check, of activation energies along wires' interfaces. Differences between liners or caps were off by 0.39 eV, or 128% of their measured size. Real liners and caps are often amorphous, and ours are crystals.", "clean_interface": {"method": "r²SCAN", "surface_cells_of_wire_and_partner": [13, 12], "angle_between_their_shortest_lattice_vectors_deg": 16.1, "wire_strain_percent": 0, "partner_principal_strains_percent": [-2.7, -2.7], "wire_thickness_A": 14.7, "partner_thickness_A": 8.7, "wire_atoms_in_a_full_layer": 13, "wire_atoms_added_at_the_interface": 0, "wires_outer_layers": [{"atoms": 13, "spacing_from_the_partners_first_layer_A": 2.29}], "pairs_across_the_interface": {"Cu-Ru": {"shortest_A": 2.47, "within_3.34_A": {"pairs_per_nm2": 58.4, "mean_A": 2.85}}}, "work_of_separation_J_m2": 3.27, "work_of_parting_one_layer_within_the_wire_J_m2": 3.22, "found_by": "learned potentials' searches over translations and the number of the wire's atoms, with the lowest forms relaxed in r²SCAN. The orientation and termination were chosen, and the interface was kept sharp."}, "doubts": ["This cell has three times the area of our usual one for this interface, in which a defect can join its own image, so other movers' values in that one aren't strictly comparable."], "in_the_perfect_crystal": [{"defect": "Pb on a site", "searched": {"PET-MAD": {"starts": 5, "forms": 1}, "r²SCAN": {"forms": 1}}, "forms": [{"form": "A", "Pb": {"neighbours_A": {"Cu": [2.65, 2.65, 2.65, 2.65, 2.65, 2.65, 2.65, 2.65, 2.65, 2.65, 2.65, 2.65]}, "next_atom_beyond_those_A": 3.59, "Voronoi_volume_A3": 13.2, "from_the_nearest_Cu_site_A": 0.0, "Bader_charge_e": 0.13}, "over_the_lowest_form_eV": {"r²SCAN": 0.0}}], "lowest_form_over_the_lowest_state_of_Pb_here_eV": {"r²SCAN": 0.0, "PBEsol": 0.0, "RPBE": 0.0}}, {"defect": "Pb in place of Cu, with one Cu vacancy", "searched": {"PET-MAD": {"starts": 20, "forms": 5, "paths": 9}, "r²SCAN": {"forms": 2, "paths": 2, "further_tops_looked_at": 1}}, "forms": [{"form": "A", "Pb": {"neighbours_A": {"Cu": [2.58, 2.58, 2.58, 2.58, 2.65, 2.65, 2.76, 2.76, 2.76, 2.76, 2.85]}, "next_atom_beyond_those_A": 3.34, "Voronoi_volume_A3": 14.8, "from_the_nearest_Cu_site_A": 0.31, "Bader_charge_e": 0.17}, "emptiest_Cu_site_before_it_was_emptied": {"neighbours_A": {"Cu": [2.53, 2.53, 2.53, 2.53, 2.53, 2.53, 2.53, 2.53, 2.53, 2.53, 2.53, 2.53]}, "next_atom_beyond_those_A": 3.58, "Voronoi_volume_A3": 11.4}, "nearest_atom_to_that_site_now_A": 2.22, "Pb_to_that_A": 2.22, "over_the_lowest_form_eV": {"r²SCAN": 0.0}}, {"form": "B", "Pb": {"neighbours_A": {"Cu": [2.64, 2.65, 2.65, 2.65, 2.65, 2.65, 2.65, 2.66, 2.66, 2.66, 2.66, 2.67]}, "next_atom_beyond_those_A": 3.57, "Voronoi_volume_A3": 13.2, "from_the_nearest_Cu_site_A": 0.02, "Bader_charge_e": 0.13}, "emptiest_Cu_site_before_it_was_emptied": {"neighbours_A": {"Cu": [2.53, 2.53, 2.53, 2.53, 2.53, 2.53, 2.53, 2.53, 2.53, 2.53, 2.53, 2.53]}, "next_atom_beyond_those_A": 3.58, "Voronoi_volume_A3": 11.4}, "nearest_atom_to_that_site_now_A": 2.4, "Pb_to_that_A": 4.36, "over_the_lowest_form_eV": {"r²SCAN": 0.51}}], "lowest_form_over_the_lowest_state_of_Pb_here_eV": {"r²SCAN": 0.63, "PBEsol": 0.73, "RPBE": 0.55}, "main_hops": [{"hop": 1, "between_forms": ["A", "A"], "atoms_that_move_A": [["Pb", 1.91]], "Pb_at_the_top": {"neighbours_A": {"Cu": [2.49, 2.49, 2.49, 2.49, 2.83, 2.83, 2.83, 2.83]}, "next_atom_beyond_those_A": 3.33, "Voronoi_volume_A3": 16.1, "Bader_charge_e": 0.27}, "top_over_its_two_ends_eV": {"r²SCAN": [0.28, 0.28]}, "top_over_the_lowest_form_eV": {"r²SCAN": 0.28}}, {"hop": 2, "between_forms": ["A", "B"], "atoms_that_move_A": [["Cu", 2.39]], "Cu_at_the_top": {"neighbours_A": {"Cu": [2.33, 2.34, 2.35, 2.37]}, "next_atom_beyond_those_A": 2.7, "Voronoi_volume_A3": 14.5, "Bader_charge_e": 0.07}, "top_over_its_two_ends_eV": {"r²SCAN": [0.89, 0.38]}, "top_over_the_lowest_form_eV": {"r²SCAN": 0.89}}], "lowest_route_in_any_direction": {"hops_in_a_repeat": 7, "repeat_A": 2.53, "highest_hop": 2, "migration_barrier_eV": {"r²SCAN": 0.89, "PBEsol": 0.9, "RPBE": 0.76}}}, {"defect": "Pb as an interstitial, or on a site beside an interstitial Cu atom", "not_calculated": "The learned potential put this defect's forms, and any routes that it found, over 1 eV above another's."}], "at_the_interface": [{"defect": "Pb on a site", "searched": {"PET-MAD": {"starts": 26, "forms": 10}, "r²SCAN": {"forms": 5}}, "forms": [{"form": "A", "Pb": {"height_A": -1.14, "neighbours_A": {"Cu": [2.58, 2.64, 2.67, 2.67, 2.68, 2.69, 2.71, 2.72, 2.74], "Ru": [2.68, 2.85, 2.93]}, "next_atom_beyond_those_A": 3.48, "Voronoi_volume_A3": 14.1, "from_the_nearest_Cu_site_A": 0.05, "Bader_charge_e": 0.18}, "over_the_lowest_form_eV": {"r²SCAN": 0.0}}, {"form": "B", "Pb": {"height_A": -1.21, "neighbours_A": {"Ru": [2.58], "Cu": [2.58, 2.61, 2.64, 2.66, 2.68, 2.69, 2.72, 2.74, 2.77]}, "next_atom_beyond_those_A": 3.16, "Voronoi_volume_A3": 14.4, "from_the_nearest_Cu_site_A": 0.04, "Bader_charge_e": 0.21}, "over_the_lowest_form_eV": {"r²SCAN": 0.04}}, {"form": "C", "Pb": {"height_A": -1.17, "neighbours_A": {"Cu": [2.59, 2.6, 2.63, 2.65, 2.66, 2.7, 2.71, 2.73, 2.81], "Ru": [2.62, 2.92, 3.09]}, "next_atom_beyond_those_A": 3.47, "Voronoi_volume_A3": 14.1, "from_the_nearest_Cu_site_A": 0.04, "Bader_charge_e": 0.18}, "over_the_lowest_form_eV": {"r²SCAN": 0.06}}], "lowest_form_over_the_lowest_state_of_Pb_here_eV": {"r²SCAN": 0.0, "PBEsol": 0.0, "RPBE": 0.0}}, {"defect": "Pb in place of Cu, with one Cu vacancy", "searched": {"PET-MAD": {"starts": 280, "forms": 224, "paths": 230}, "r²SCAN": {"forms": 19, "paths": 19, "further_tops_looked_at": 1}}, "forms": [{"form": "A", "Pb": {"height_A": -1.17, "neighbours_A": {"Cu": [2.51, 2.56, 2.6, 2.71, 2.95, 3.05, 3.08, 3.09], "Ru": [2.65, 2.78]}, "next_atom_beyond_those_A": 3.18, "Voronoi_volume_A3": 16.6, "from_the_nearest_Cu_site_A": 0.78, "Bader_charge_e": 0.27}, "emptiest_Cu_site_before_it_was_emptied": {"height_A": -1.24, "neighbours_A": {"Cu": [2.44, 2.46, 2.49, 2.51, 2.51, 2.51, 2.53, 2.59, 2.6], "Ru": [2.47]}, "next_atom_beyond_those_A": 3.17, "Voronoi_volume_A3": 12.2}, "nearest_atom_to_that_site_now_A": 1.74, "Pb_to_that_A": 1.74, "over_the_lowest_form_eV": {"r²SCAN": 0.0}}, {"form": "B", "Pb": {"height_A": -1.15, "neighbours_A": {"Cu": [2.51, 2.53, 2.6, 2.77, 2.81], "Ru": [2.7, 2.77, 2.9]}, "next_atom_beyond_those_A": 3.16, "Voronoi_volume_A3": 16.7, "from_the_nearest_Cu_site_A": 0.98, "Bader_charge_e": 0.27}, "emptiest_Cu_site_before_it_was_emptied": {"height_A": -1.15, "neighbours_A": {"Cu": [2.44, 2.46, 2.47, 2.48, 2.52, 2.6, 2.6, 2.61, 2.63], "Ru": [2.51, 2.84, 3.04]}, "next_atom_beyond_those_A": 3.45, "Voronoi_volume_A3": 12.2}, "nearest_atom_to_that_site_now_A": 1.49, "Pb_to_that_A": 1.49, "over_the_lowest_form_eV": {"r²SCAN": 0.04}}, {"form": "C", "Pb": {"height_A": -1.16, "neighbours_A": {"Cu": [2.54, 2.59, 2.61, 2.69, 2.7, 2.78, 2.92, 3.0], "Ru": [2.64, 2.81, 3.2]}, "next_atom_beyond_those_A": 3.29, "Voronoi_volume_A3": 15.9, "from_the_nearest_Cu_site_A": 0.41, "Bader_charge_e": 0.23}, "emptiest_Cu_site_before_it_was_emptied": {"height_A": -1.24, "neighbours_A": {"Cu": [2.44, 2.46, 2.49, 2.51, 2.51, 2.51, 2.53, 2.59, 2.6], "Ru": [2.47]}, "next_atom_beyond_those_A": 3.17, "Voronoi_volume_A3": 12.2}, "nearest_atom_to_that_site_now_A": 2.09, "Pb_to_that_A": 2.09, "over_the_lowest_form_eV": {"r²SCAN": 0.05}}, {"form": "D", "Pb": {"height_A": -1.18, "neighbours_A": {"Cu": [2.54, 2.57, 2.63, 2.67, 2.69, 2.69, 2.7, 2.89], "Ru": [2.6, 2.93]}, "next_atom_beyond_those_A": 3.25, "Voronoi_volume_A3": 15.3, "from_the_nearest_Cu_site_A": 0.3, "Bader_charge_e": 0.21}, "emptiest_Cu_site_before_it_was_emptied": {"height_A": -1.12, "neighbours_A": {"Cu": [2.41, 2.44, 2.5, 2.53, 2.55, 2.57, 2.59, 2.6, 2.63], "Ru": [2.56, 2.68]}, "next_atom_beyond_those_A": 3.18, "Voronoi_volume_A3": 12.2}, "nearest_atom_to_that_site_now_A": 2.31, "Pb_to_that_A": 2.34, "over_the_lowest_form_eV": {"r²SCAN": 0.62}}, {"form": "E", "Pb": {"height_A": -1.17, "neighbours_A": {"Cu": [2.59, 2.6, 2.64, 2.64, 2.68, 2.72, 2.72, 2.79, 2.82], "Ru": [2.63, 2.87]}, "next_atom_beyond_those_A": 3.25, "Voronoi_volume_A3": 14.3, "from_the_nearest_Cu_site_A": 0.22, "Bader_charge_e": 0.19}, "emptiest_Cu_site_before_it_was_emptied": {"height_A": -1.15, "neighbours_A": {"Cu": [2.44, 2.46, 2.47, 2.48, 2.52, 2.6, 2.6, 2.61, 2.63], "Ru": [2.51, 2.84, 3.04]}, "next_atom_beyond_those_A": 3.45, "Voronoi_volume_A3": 12.2}, "nearest_atom_to_that_site_now_A": 2.02, "Pb_to_that_A": 4.06, "over_the_lowest_form_eV": {"r²SCAN": 0.77}}, {"form": "F", "Pb": {"height_A": -1.21, "neighbours_A": {"Cu": [2.57, 2.61, 2.66, 2.69, 2.69, 2.69, 2.75, 2.75, 2.77], "Ru": [2.58]}, "next_atom_beyond_those_A": 3.12, "Voronoi_volume_A3": 14.5, "from_the_nearest_Cu_site_A": 0.09, "Bader_charge_e": 0.22}, "emptiest_Cu_site_before_it_was_emptied": {"height_A": -1.12, "neighbours_A": {"Cu": [2.41, 2.44, 2.5, 2.53, 2.55, 2.57, 2.59, 2.6, 2.63], "Ru": [2.56, 2.68]}, "next_atom_beyond_those_A": 3.18, "Voronoi_volume_A3": 12.2}, "nearest_atom_to_that_site_now_A": 2.08, "Pb_to_that_A": 4.18, "over_the_lowest_form_eV": {"r²SCAN": 0.87}}], "lowest_form_over_the_lowest_state_of_Pb_here_eV": {"r²SCAN": 0.26, "PBEsol": 0.34, "RPBE": 0.26}, "main_hops": [{"hop": 1, "between_forms": ["C", "F"], "atoms_that_move_A": [["Cu", 2.07], ["Pb", 2.03]], "Pb_at_the_top": {"height_A": -1.21, "neighbours_A": {"Cu": [2.54, 2.61, 2.67, 2.68, 2.71, 2.74, 2.79, 2.82, 2.84], "Ru": [2.58, 3.09]}, "next_atom_beyond_those_A": 3.25, "Voronoi_volume_A3": 14.8, "Bader_charge_e": 0.24}, "top_over_its_two_ends_eV": {"r²SCAN": [0.86, 0.05]}, "top_over_the_lowest_form_eV": {"r²SCAN": 0.91}}, {"hop": 2, "between_forms": ["one that isn't listed", "one that isn't listed"], "atoms_that_move_A": [["Cu", 3.23]], "Cu_at_the_top": {"height_A": -1.14, "neighbours_A": {"Cu": [2.22, 2.52, 2.54, 2.66, 2.84], "Pb": [2.52], "Ru": [2.56, 2.75]}, "next_atom_beyond_those_A": 3.04, "Voronoi_volume_A3": 15.0, "Bader_charge_e": 0.03}, "top_over_the_lowest_form_eV": {"r²SCAN": 0.97}}, {"hop": 3, "between_forms": ["one that isn't listed", "one that isn't listed"], "atoms_that_move_A": [["Cu", 2.18]], "Cu_at_the_top": {"height_A": -1.11, "neighbours_A": {"Cu": [2.37, 2.4, 2.45, 2.66], "Ru": [2.48, 2.82], "Pb": [2.82]}, "next_atom_beyond_those_A": 3.02, "Voronoi_volume_A3": 15.3, "Bader_charge_e": 0.06}, "top_over_the_lowest_form_eV": {"r²SCAN": 0.99}}, {"hop": 4, "between_forms": ["D", "E"], "atoms_that_move_A": [["Cu", 2.04]], "Cu_at_the_top": {"height_A": -1.06, "neighbours_A": {"Cu": [2.35, 2.37, 2.44, 2.91, 2.92], "Ru": [2.49, 2.69]}, "next_atom_beyond_those_A": 3.06, "Voronoi_volume_A3": 15.1, "Bader_charge_e": 0.07}, "top_over_its_two_ends_eV": {"r²SCAN": [0.43, 0.28]}, "top_over_the_lowest_form_eV": {"r²SCAN": 1.05}}], "lowest_route_along_[-101]": {"hops_in_a_repeat": 22, "repeat_A": {"[-101]": 6.32, "[1-21]": 6.57}, "highest_hop": 4, "migration_barrier_eV": {"r²SCAN": 1.05, "PBEsol": 1.07, "RPBE": 0.92}}, "lowest_route_along_[1-21]": {"hops_in_a_repeat": 22, "repeat_A": {"[-101]": 6.32, "[1-21]": 6.57}, "highest_hop": 4, "migration_barrier_eV": {"r²SCAN": 1.05, "PBEsol": 1.07, "RPBE": 0.92}}}, {"defect": "Pb as an interstitial, or on a site beside an interstitial Cu atom", "not_calculated": "The learned potential put this defect's forms, and any routes that it found, over 1 eV above another's."}], "result": {"in the perfect crystal": {"carried_in_r²SCAN_by": "Pb in place of Cu, with one Cu vacancy", "activation_energy_eV": {"r²SCAN": 1.52, "PBEsol": 1.63, "RPBE": 1.31}}, "along [-101]": {"carried_in_r²SCAN_by": "Pb in place of Cu, with one Cu vacancy", "activation_energy_eV": {"r²SCAN": 1.32, "PBEsol": 1.41, "RPBE": 1.18}}, "along [1-21]": {"carried_in_r²SCAN_by": "Pb in place of Cu, with one Cu vacancy", "activation_energy_eV": {"r²SCAN": 1.32, "PBEsol": 1.41, "RPBE": 1.18}}, "segregation_energy_eV_negative_if_bound": {"r²SCAN": -0.4, "PBEsol": -0.39, "RPBE": -0.48}, "easiest_top_over_the_lowest_state_in_the_perfect_crystal_eV": {"r²SCAN": 0.91, "PBEsol": 1.02, "RPBE": 0.7}, "easiest_direction_less_the_perfect_crystal_eV": {"r²SCAN": -0.21, "PBEsol": -0.22, "RPBE": -0.13}, "agreement": "The methods agree on the sign. In r²SCAN, PBEsol and RPBE the activation energy is lower along the interface. They span 0.09 eV, or 41% of the largest.", "with_the_segregation_energy_counted": {"about": "That difference plus the segregation energy is the change in the activation energy of the flux of Pb, while it's dilute and in equilibrium with the perfect crystal. A strongly bound one soon fills its sites, and then gains less.", "easiest_direction_less_the_perfect_crystal_eV": {"r²SCAN": -0.61, "PBEsol": -0.61, "RPBE": -0.61}, "agreement": "The methods agree on the sign. In r²SCAN, PBEsol and RPBE that flux has a lower activation energy along the interface. They span 0.00 eV, or 0% of the largest."}, "log10_rates": {"about": "The common logarithm of (kT/h) exp(−E/kT), per second, with that activation energy as E. The prefactor is assumed, and entropies and correlation are left out, so it may be off by a few powers of ten.", "at_100_C": {"easiest direction": {"r²SCAN": -4.9, "PBEsol": -6.2, "RPBE": -3.0, "spread": 3.2}, "perfect crystal": {"r²SCAN": -7.6, "PBEsol": -9.1, "RPBE": -4.8, "spread": 4.3}}, "at_400_C": {"easiest direction": {"r²SCAN": 3.3, "PBEsol": 2.6, "RPBE": 4.3, "spread": 1.7}, "perfect crystal": {"r²SCAN": 1.8, "PBEsol": 0.9, "RPBE": 3.3, "spread": 2.4}}}}, "structures": {"of": "Pb in place of Cu, with one Cu vacancy, at the interface, relaxed in r²SCAN", "cell_A": [[-3.7923, 15.3264, 0.0], [-11.3769, -10.9474, 0.0], [0.0, 0.0, 23.3596]], "interface_at_z_A": 11.68, "symbols": "Ru Ru Ru Ru Ru Ru Ru Ru Ru Ru Ru Ru Ru Ru Ru Ru Ru Ru Ru Ru Ru Ru Ru Ru Ru Ru Ru Ru Ru Ru Ru Ru Ru Ru Ru Ru Cu Cu Cu Cu Cu Cu Cu Cu Cu Cu Cu Cu Cu Cu Cu Cu Cu Cu Cu Cu Cu Cu Cu Cu Cu Cu Cu Cu Cu Cu Cu Cu Cu Cu Cu Cu Cu Cu Cu Ru Ru Ru Ru Ru Ru Ru Ru Ru Ru Ru Ru Ru Ru Ru Ru Ru Ru Ru Ru Ru Ru Ru Ru Ru Ru Ru Ru Ru Ru Ru Ru Ru Ru Ru Ru Ru Ru Ru Ru Ru Ru Ru Ru Ru Ru Ru Ru Ru Ru Ru Ru Ru Ru Ru Ru Ru Ru Ru Ru Ru Ru Ru Ru Ru Ru Ru Ru Ru Ru Ru Ru Ru Ru Ru Ru Ru Ru Ru Ru Ru Ru Ru Ru Ru Ru Ru Ru Ru Ru Ru Ru Ru Ru Ru Ru Ru Ru Ru Ru Ru Ru Ru Ru Ru Ru Ru Ru Cu Cu Cu Cu Cu Cu Cu Cu Cu Cu Cu Cu Cu Cu Cu Cu Cu Cu Cu Cu Cu Cu Cu Cu Cu Cu Cu Cu Cu Cu Cu Cu Cu Cu Cu Cu Cu Cu Cu Cu Cu Cu Cu Cu Cu Cu Cu Cu Cu Cu Cu Cu Cu Cu Cu Cu Cu Cu Cu Cu Cu Cu Cu Cu Cu Cu Cu Cu Cu Cu Cu Cu Cu Cu Cu Cu Cu Cu Cu Cu Cu Cu Cu Cu Cu Cu Cu Cu Cu Cu Cu Cu Cu Cu Cu Cu Cu Cu Cu Cu Cu Cu Cu Cu Cu Cu Cu Cu Cu Cu Cu Cu Cu Cu Cu Cu Cu Cu Cu Cu Cu Cu Cu Cu Cu Cu Cu Cu Cu Cu Cu Cu Cu Cu Cu Cu Cu Cu Cu Cu Cu Cu Cu Cu Cu Cu Cu Cu Cu Cu Cu Cu Cu Cu Cu Cu Cu Cu Cu Cu Cu Cu Cu Cu Cu Cu Cu Cu Cu Cu Cu Cu Cu Cu Cu Cu Cu Cu Cu Cu Cu Cu Cu Cu Cu Cu Cu Cu Cu Cu Cu Cu Cu Cu Cu Cu Cu Cu Cu Cu Cu Cu Cu Cu Cu Cu Cu Cu Cu Cu Cu Cu Cu Cu Cu Cu Cu Cu Cu Cu Cu Cu Cu Cu Cu Cu Cu Cu Cu Cu Cu Cu Pb", "lowest_form_A": [[-15.15, 4.38, 19.22], [-3.14, 3.22, 19.2], [-2.56, 0.69, 19.21], [-8.22, 4.76, 19.21], [-5.67, 4.04, 19.2], [-5.11, 1.44, 19.2], [-10.78, 5.44, 19.21], [-7.6, 2.21, 19.21], [-6.98, -0.37, 19.22], [-12.61, 3.62, 19.21], [-10.09, 2.89, 19.21], [-9.49, 0.32, 19.22], [-6.3, 6.56, 19.22], [5.71, 5.42, 19.2], [6.29, 2.88, 19.21], [0.62, 6.95, 19.21], [3.18, 6.23, 19.2], [3.74, 3.63, 19.2], [-1.93, 7.63, 19.21], [1.25, 4.4, 19.21], [1.86, 1.82, 19.22], [-3.76, 5.81, 19.21], [-1.25, 5.08, 19.21], [-0.64, 2.51, 19.22], [-12.62, 13.13, 19.22], [-0.62, 11.98, 19.2], [-0.04, 9.44, 19.21], [-5.7, 13.52, 19.21], [-3.14, 12.8, 19.2], [-2.58, 10.2, 19.2], [-8.25, 14.2, 19.21], [-5.07, 10.97, 19.21], [-4.46, 8.39, 19.22], [-10.09, 12.38, 19.21], [-7.57, 11.64, 19.21], [-6.96, 9.08, 19.22], [-2.05, 1.56, 21.5], [-12.31, 1.55, 21.6], [-13.63, 3.63, 21.5], [-8.44, -0.75, 21.44], [-9.72, 1.51, 21.48], [-11.02, 3.68, 21.46], [-5.84, -0.76, 21.48], [-7.1, 1.33, 21.5], [-8.45, 3.56, 21.46], [-3.31, -0.72, 21.46], [-4.51, 1.46, 21.6], [-5.96, 3.51, 21.6], [-7.22, 5.77, 21.48], [6.8, 3.75, 21.5], [-3.46, 3.74, 21.6], [-4.78, 5.82, 21.5], [0.41, 1.44, 21.44], [-0.87, 3.7, 21.48], [-2.17, 5.87, 21.46], [3.01, 1.43, 21.48], [1.75, 3.52, 21.5], [0.4, 5.75, 21.46], [5.54, 1.46, 21.46], [4.34, 3.64, 21.6], [2.89, 5.7, 21.6], [1.63, 7.96, 21.48], [0.48, 10.32, 21.5], [-9.78, 10.31, 21.6], [-11.1, 12.38, 21.5], [-5.91, 8.01, 21.44], [-7.19, 10.26, 21.48], [-8.49, 12.44, 21.46], [-3.31, 8.0, 21.48], [-4.57, 10.09, 21.5], [-5.92, 12.32, 21.46], [-0.78, 8.03, 21.46], [-1.98, 10.21, 21.6], [-3.43, 12.26, 21.6], [-4.69, 14.53, 21.48], [-1.04, 1.07, 12.81], [-4.24, 4.38, 12.84], [-3.56, 1.82, 12.83], [-9.23, 5.82, 12.84], [-6.72, 5.07, 12.83], [-6.11, 2.5, 12.83], [-5.46, 0.0, 12.83], [-8.6, 3.25, 12.83], [-8.03, 0.68, 12.82], [-7.37, -1.82, 12.83], [-11.23, 4.03, 12.87], [-10.57, 1.46, 12.84], [-6.32, 6.55, 14.95], [-3.17, 3.26, 14.96], [-2.53, 0.71, 14.94], [-8.21, 4.72, 14.93], [-5.68, 3.99, 14.96], [-5.06, 1.44, 14.97], [-10.75, 5.47, 14.93], [-7.58, 2.16, 14.94], [-6.95, -0.38, 14.95], [-12.66, 3.63, 14.96], [-10.11, 2.9, 14.92], [-9.49, 0.35, 14.94], [-1.06, 1.07, 17.1], [-4.21, 4.36, 17.12], [-3.59, 1.8, 17.12], [-9.28, 5.81, 17.08], [-6.75, 5.1, 17.1], [-6.12, 2.54, 17.12], [-5.48, -0.02, 17.1], [-8.65, 3.27, 17.08], [-8.02, 0.72, 17.1], [-13.7, 4.73, 17.1], [-11.16, 4.0, 17.08], [-10.54, 1.44, 17.1], [7.81, 3.24, 12.82], [4.61, 6.56, 12.84], [5.29, 4.0, 12.82], [-0.37, 8.02, 12.83], [2.12, 7.26, 12.83], [2.73, 4.7, 12.83], [3.39, 2.2, 12.82], [0.19, 5.42, 12.84], [0.81, 2.88, 12.82], [1.46, 0.37, 12.81], [-2.33, 6.23, 12.84], [-1.73, 3.64, 12.82], [2.53, 8.74, 14.94], [5.68, 5.45, 14.96], [6.31, 2.9, 14.94], [0.63, 6.91, 14.92], [3.16, 6.18, 14.96], [3.79, 3.64, 14.96], [-1.89, 7.66, 14.92], [1.26, 4.36, 14.94], [1.89, 1.81, 14.94], [-3.8, 5.82, 14.94], [-1.27, 5.09, 14.92], [-0.64, 2.53, 14.94], [7.79, 3.26, 17.1], [4.64, 6.55, 17.12], [5.26, 3.99, 17.11], [-0.43, 8.0, 17.08], [2.1, 7.28, 17.1], [2.73, 4.73, 17.12], [3.36, 2.17, 17.1], [0.2, 5.46, 17.08], [0.83, 2.91, 17.1], [-4.84, 6.92, 17.1], [-2.31, 6.19, 17.08], [-1.69, 3.63, 17.1], [1.49, 9.83, 12.8], [-1.72, 13.13, 12.83], [-1.04, 10.59, 12.83], [-6.7, 14.58, 12.84], [-4.21, 13.81, 12.82], [-3.59, 11.26, 12.83], [-2.93, 8.76, 12.82], [-6.14, 11.98, 12.83], [-5.5, 9.45, 12.81], [-4.84, 6.94, 12.82], [-8.66, 12.79, 12.84], [-8.04, 10.2, 12.82], [-3.8, 15.3, 14.94], [-0.64, 12.03, 14.96], [-0.0, 9.48, 14.94], [-5.69, 13.47, 14.92], [-3.16, 12.75, 14.96], [-2.53, 10.21, 14.96], [-8.22, 14.22, 14.92], [-5.06, 10.92, 14.94], [-4.42, 8.38, 14.94], [-10.12, 12.38, 14.94], [-7.6, 11.65, 14.92], [-6.96, 9.1, 14.94], [1.47, 9.83, 17.1], [-1.68, 13.12, 17.12], [-1.06, 10.56, 17.12], [-6.75, 14.57, 17.08], [-4.22, 13.85, 17.1], [-3.59, 11.3, 17.12], [-2.96, 8.74, 17.1], [-6.12, 12.03, 17.08], [-5.49, 9.48, 17.1], [-11.17, 13.48, 17.1], [-8.64, 12.75, 17.08], [-8.01, 10.2, 17.1], [-0.84, 0.69, 0.18], [-10.98, 0.72, 0.22], [-12.25, 2.95, 0.23], [-7.18, -1.46, 0.18], [-8.46, 0.7, 0.18], [-9.73, 2.9, 0.19], [-10.95, 5.11, 0.19], [-5.9, 0.71, 0.23], [-7.21, 2.86, 0.23], [-8.44, 5.06, 0.19], [-3.34, 0.7, 0.24], [-4.65, 2.9, 0.28], [-5.93, 5.07, 0.22], [-14.76, 4.36, 2.26], [-9.72, -0.04, 2.26], [-10.99, 2.17, 2.27], [-12.24, 4.38, 2.26], [-7.2, -0.02, 2.27], [-8.48, 2.15, 2.27], [-9.72, 4.35, 2.25], [-4.66, -0.02, 2.28], [-5.94, 2.16, 2.31], [-7.19, 4.34, 2.27], [-2.12, -0.04, 2.27], [-3.4, 2.16, 2.3], [-4.66, 4.36, 2.31], [-10.99, 3.62, 4.3], [-5.94, -0.75, 4.34], [-7.22, 1.44, 4.35], [-8.46, 3.62, 4.31], [-3.41, -0.76, 4.33], [-4.68, 1.43, 4.36], [-5.94, 3.62, 4.37], [-7.17, 5.82, 4.31], [-2.14, 1.41, 4.34], [-12.25, 1.43, 4.34], [-13.51, 3.63, 4.34], [-8.47, -0.76, 4.34], [-9.74, 1.42, 4.33], [-9.74, 2.88, 6.36], [-11.03, 5.11, 6.31], [-5.98, 0.71, 6.42], [-7.23, 2.9, 6.43], [-8.43, 5.11, 6.32], [-3.43, 0.68, 6.4], [-4.69, 2.88, 6.43], [-5.93, 5.09, 6.42], [-0.88, 0.68, 6.41], [-11.0, 0.67, 6.39], [-12.25, 2.89, 6.39], [-7.22, -1.49, 6.42], [-8.49, 0.69, 6.42], [-8.5, 2.16, 8.49], [-9.71, 4.48, 8.21], [-4.75, -0.03, 8.45], [-5.99, 2.18, 8.5], [-7.23, 4.38, 8.49], [-2.17, -0.04, 8.45], [-3.46, 2.12, 8.49], [-4.7, 4.32, 8.51], [-14.76, 4.35, 8.5], [-9.76, -0.13, 8.46], [-11.0, 2.08, 8.42], [-12.25, 4.34, 8.44], [-7.25, -0.03, 8.52], [-12.19, 1.34, 10.58], [-9.62, 1.06, 10.55], [-13.45, 3.56, 10.56], [-5.98, -0.89, 10.55], [-3.54, -0.76, 10.44], [-7.2, 1.46, 10.57], [-4.78, 1.41, 10.59], [-7.36, 5.89, 10.55], [-2.22, 1.43, 10.56], [-6.06, 3.68, 10.58], [-8.42, -0.92, 10.59], [8.01, 2.89, 0.17], [-2.13, 2.92, 0.22], [-3.41, 5.14, 0.24], [1.67, 0.73, 0.17], [0.38, 2.89, 0.17], [-0.89, 5.1, 0.19], [-2.1, 7.3, 0.19], [2.95, 2.9, 0.22], [1.63, 5.05, 0.23], [0.41, 7.25, 0.19], [5.51, 2.89, 0.23], [4.2, 5.09, 0.28], [2.92, 7.26, 0.22], [-5.91, 6.55, 2.26], [-0.88, 2.15, 2.26], [-2.15, 4.36, 2.28], [-3.4, 6.57, 2.27], [1.64, 2.17, 2.25], [0.36, 4.34, 2.26], [-0.87, 6.54, 2.26], [4.2, 2.17, 2.26], [2.91, 4.35, 2.29], [1.66, 6.53, 2.27], [6.74, 2.15, 2.26], [5.46, 4.35, 2.29], [4.19, 6.55, 2.3], [-2.15, 5.81, 4.33], [2.9, 1.45, 4.3], [1.62, 3.62, 4.32], [0.37, 5.8, 4.32], [5.45, 1.44, 4.3], [4.17, 3.62, 4.34], [2.91, 5.81, 4.34], [1.66, 7.99, 4.33], [6.71, 3.61, 4.33], [-3.41, 3.62, 4.35], [-4.66, 5.82, 4.35], [0.38, 1.43, 4.33], [-0.9, 3.61, 4.33], [-0.91, 5.06, 6.37], [-2.17, 7.27, 6.38], [2.87, 2.91, 6.38], [1.62, 5.08, 6.38], [0.37, 7.25, 6.37], [5.43, 2.88, 6.38], [4.17, 5.07, 6.41], [2.92, 7.26, 6.4], [7.99, 2.9, 6.39], [-2.16, 2.85, 6.4], [-3.42, 5.07, 6.41], [1.64, 0.71, 6.4], [0.35, 2.88, 6.4], [0.36, 4.34, 8.43], [-0.94, 6.5, 8.39], [4.09, 2.21, 8.4], [2.87, 4.38, 8.46], [1.63, 6.55, 8.43], [6.71, 2.22, 8.42], [5.41, 4.34, 8.48], [4.18, 6.51, 8.48], [-5.95, 6.54, 8.51], [-0.9, 2.12, 8.49], [-2.17, 4.27, 8.44], [-3.45, 6.5, 8.46], [1.61, 2.17, 8.48], [1.51, 8.04, 10.52], [-3.42, 3.53, 10.58], [-0.78, 3.59, 10.51], [-4.76, 5.71, 10.57], [2.86, 1.36, 10.52], [-2.17, 5.64, 10.44], [5.32, 1.78, 10.42], [1.65, 3.69, 10.55], [4.05, 3.75, 10.58], [0.35, 5.88, 10.41], [6.71, 3.75, 10.56], [2.86, 5.92, 10.57], [0.4, 1.42, 10.59], [1.69, 9.45, 0.18], [-8.45, 9.49, 0.22], [-9.72, 11.71, 0.24], [-4.65, 7.3, 0.18], [-5.94, 9.46, 0.18], [-7.21, 11.67, 0.19], [-8.42, 13.87, 0.2], [-3.37, 9.46, 0.22], [-4.68, 11.62, 0.23], [-5.91, 13.82, 0.19], [-0.81, 9.46, 0.24], [-2.12, 11.66, 0.28], [-3.4, 13.83, 0.22], [-12.24, 13.11, 2.26], [-7.19, 8.72, 2.26], [-8.46, 10.93, 2.28], [-9.72, 13.14, 2.27], [-4.67, 8.75, 2.26], [-5.95, 10.92, 2.27], [-7.19, 13.11, 2.26], [-2.12, 8.74, 2.28], [-3.4, 10.92, 2.29], [-4.66, 13.1, 2.27], [0.41, 8.72, 2.27], [-0.86, 10.92, 2.29], [-2.13, 13.12, 2.29], [-8.47, 12.38, 4.33], [-3.41, 8.02, 4.34], [-4.68, 10.2, 4.34], [-5.94, 12.38, 4.32], [-0.88, 8.0, 4.33], [-2.14, 10.19, 4.35], [-3.4, 12.38, 4.34], [-4.66, 14.56, 4.33], [0.39, 10.17, 4.34], [-9.73, 10.19, 4.35], [-10.99, 12.39, 4.34], [-5.93, 8.01, 4.33], [-7.21, 10.18, 4.33], [-7.21, 11.64, 6.38], [-8.49, 13.84, 6.38], [-3.43, 9.47, 6.41], [-4.67, 11.66, 6.39], [-5.94, 13.84, 6.38], [-0.9, 9.44, 6.4], [-2.15, 11.65, 6.41], [-3.39, 13.84, 6.4], [1.64, 9.42, 6.4], [-8.48, 9.44, 6.4], [-9.73, 11.64, 6.4], [-4.68, 7.28, 6.42], [-5.94, 9.47, 6.4], [-5.92, 10.95, 8.44], [-7.21, 13.11, 8.39], [-2.22, 8.72, 8.45], [-3.42, 10.94, 8.48], [-4.64, 13.15, 8.44], [0.32, 8.68, 8.45], [-0.92, 10.88, 8.48], [-2.11, 13.1, 8.49], [-12.27, 13.06, 8.49], [-7.19, 8.74, 8.48], [-8.46, 10.88, 8.44], [-9.75, 13.08, 8.46], [-4.7, 8.74, 8.5], [-4.74, 14.69, 10.54], [-9.67, 10.18, 10.57], [-7.04, 10.23, 10.53], [-10.96, 12.28, 10.57], [-3.53, 7.85, 10.55], [-8.38, 12.29, 10.44], [-1.1, 7.9, 10.46], [-4.63, 10.26, 10.56], [-2.24, 10.14, 10.58], [-5.87, 12.52, 10.44], [0.24, 10.07, 10.56], [-3.37, 12.46, 10.58], [-5.96, 8.0, 10.6], [-10.11, 3.57, 10.51]], "top_of_the_easiest_route_A": [[-15.15, 4.38, 19.22], [-3.14, 3.22, 19.2], [-2.56, 0.69, 19.21], [-8.22, 4.76, 19.21], [-5.67, 4.04, 19.2], [-5.11, 1.44, 19.2], [-10.78, 5.44, 19.21], [-7.6, 2.21, 19.21], [-6.98, -0.37, 19.22], [-12.61, 3.62, 19.21], [-10.09, 2.89, 19.21], [-9.49, 0.32, 19.22], [-6.3, 6.56, 19.22], [5.71, 5.42, 19.2], [6.29, 2.88, 19.21], [0.62, 6.95, 19.21], [3.18, 6.23, 19.2], [3.74, 3.63, 19.2], [-1.93, 7.63, 19.21], [1.25, 4.4, 19.21], [1.86, 1.82, 19.22], [-3.76, 5.81, 19.21], [-1.25, 5.08, 19.21], [-0.64, 2.51, 19.22], [-12.62, 13.13, 19.22], [-0.62, 11.98, 19.2], [-0.04, 9.44, 19.21], [-5.7, 13.52, 19.21], [-3.14, 12.8, 19.2], [-2.58, 10.2, 19.2], [-8.25, 14.2, 19.21], [-5.07, 10.97, 19.21], [-4.46, 8.39, 19.22], [-10.09, 12.38, 19.21], [-7.57, 11.64, 19.21], [-6.96, 9.08, 19.22], [-2.05, 1.56, 21.5], [-12.31, 1.55, 21.6], [-13.63, 3.63, 21.5], [-8.44, -0.75, 21.44], [-9.72, 1.51, 21.48], [-11.02, 3.68, 21.46], [-5.84, -0.76, 21.48], [-7.1, 1.33, 21.5], [-8.45, 3.56, 21.46], [-3.31, -0.72, 21.46], [-4.51, 1.46, 21.6], [-5.96, 3.51, 21.6], [-7.22, 5.77, 21.48], [6.8, 3.75, 21.5], [-3.46, 3.74, 21.6], [-4.78, 5.82, 21.5], [0.41, 1.44, 21.44], [-0.87, 3.7, 21.48], [-2.17, 5.87, 21.46], [3.01, 1.43, 21.48], [1.75, 3.52, 21.5], [0.4, 5.75, 21.46], [5.54, 1.46, 21.46], [4.34, 3.64, 21.6], [2.89, 5.7, 21.6], [1.63, 7.96, 21.48], [0.48, 10.32, 21.5], [-9.78, 10.31, 21.6], [-11.1, 12.38, 21.5], [-5.91, 8.01, 21.44], [-7.19, 10.26, 21.48], [-8.49, 12.44, 21.46], [-3.31, 8.0, 21.48], [-4.57, 10.09, 21.5], [-5.92, 12.32, 21.46], [-0.78, 8.03, 21.46], [-1.98, 10.21, 21.6], [-3.43, 12.26, 21.6], [-4.69, 14.53, 21.48], [-1.04, 1.06, 12.81], [-4.24, 4.38, 12.83], [-3.56, 1.82, 12.83], [-9.27, 5.81, 12.87], [-6.76, 5.02, 12.92], [-6.13, 2.5, 12.84], [-5.47, 0.0, 12.83], [-8.69, 3.23, 12.84], [-8.04, 0.7, 12.81], [-7.39, -1.82, 12.82], [-11.22, 4.03, 12.84], [-10.58, 1.44, 12.83], [-6.34, 6.54, 14.99], [-3.18, 3.26, 14.95], [-2.54, 0.71, 14.93], [-8.24, 4.71, 14.96], [-5.69, 3.98, 14.99], [-5.07, 1.44, 14.96], [-10.76, 5.46, 14.93], [-7.6, 2.16, 14.94], [-6.96, -0.38, 14.94], [-12.66, 3.62, 14.95], [-10.14, 2.89, 14.93], [-9.5, 0.34, 14.94], [-1.07, 1.07, 17.1], [-4.21, 4.36, 17.12], [-3.59, 1.8, 17.11], [-9.29, 5.81, 17.09], [-6.76, 5.09, 17.11], [-6.13, 2.54, 17.12], [-5.49, -0.02, 17.1], [-8.66, 3.26, 17.08], [-8.02, 0.71, 17.1], [-13.7, 4.72, 17.1], [-11.17, 4.0, 17.08], [-10.54, 1.44, 17.1], [7.8, 3.27, 12.86], [4.6, 6.56, 12.83], [5.28, 4.01, 12.84], [-0.39, 8.01, 12.81], [2.1, 7.24, 12.82], [2.72, 4.7, 12.83], [3.37, 2.2, 12.83], [0.16, 5.41, 12.83], [0.81, 2.89, 12.82], [1.46, 0.36, 12.82], [-2.37, 6.21, 12.83], [-1.73, 3.64, 12.82], [2.52, 8.73, 14.94], [5.67, 5.45, 14.96], [6.3, 2.9, 14.95], [0.62, 6.91, 14.91], [3.15, 6.18, 14.96], [3.78, 3.64, 14.96], [-1.91, 7.65, 14.89], [1.25, 4.36, 14.94], [1.88, 1.81, 14.94], [-3.81, 5.82, 14.95], [-1.29, 5.08, 14.93], [-0.65, 2.53, 14.94], [7.78, 3.26, 17.11], [4.63, 6.55, 17.12], [5.25, 3.99, 17.12], [-0.44, 8.0, 17.07], [2.09, 7.28, 17.1], [2.72, 4.73, 17.12], [3.36, 2.17, 17.1], [0.2, 5.46, 17.08], [0.83, 2.91, 17.1], [-4.85, 6.92, 17.11], [-2.32, 6.19, 17.07], [-1.69, 3.63, 17.1], [1.49, 9.82, 12.81], [-1.72, 13.12, 12.83], [-1.04, 10.57, 12.82], [-6.72, 14.57, 12.84], [-4.23, 13.8, 12.83], [-3.59, 11.26, 12.82], [-2.98, 8.72, 12.7], [-6.15, 11.98, 12.83], [-5.51, 9.48, 12.83], [-4.89, 6.93, 12.86], [-8.68, 12.79, 12.84], [-8.05, 10.2, 12.83], [-3.8, 15.3, 14.94], [-0.66, 12.01, 14.95], [-0.02, 9.46, 14.92], [-5.7, 13.48, 14.92], [-3.17, 12.74, 14.96], [-2.55, 10.18, 14.91], [-8.23, 14.22, 14.92], [-5.06, 10.93, 14.95], [-4.44, 8.37, 14.93], [-10.13, 12.39, 14.94], [-7.61, 11.66, 14.93], [-6.97, 9.1, 14.96], [1.46, 9.83, 17.09], [-1.69, 13.12, 17.11], [-1.07, 10.55, 17.11], [-6.75, 14.57, 17.08], [-4.23, 13.85, 17.1], [-3.59, 11.3, 17.11], [-2.96, 8.74, 17.09], [-6.12, 12.03, 17.08], [-5.49, 9.47, 17.1], [-11.17, 13.48, 17.1], [-8.64, 12.76, 17.08], [-8.02, 10.2, 17.1], [-0.81, 0.7, 0.18], [-10.95, 0.74, 0.22], [-12.22, 2.96, 0.23], [-7.14, -1.45, 0.18], [-8.43, 0.71, 0.18], [-9.71, 2.92, 0.19], [-10.92, 5.12, 0.19], [-5.87, 0.71, 0.22], [-7.18, 2.86, 0.23], [-8.41, 5.07, 0.19], [-3.31, 0.71, 0.23], [-4.62, 2.9, 0.28], [-5.9, 5.08, 0.22], [-14.71, 4.37, 2.26], [-9.66, -0.02, 2.26], [-10.93, 2.19, 2.27], [-12.19, 4.39, 2.27], [-7.14, -0.0, 2.26], [-8.42, 2.17, 2.26], [-9.66, 4.37, 2.25], [-4.6, -0.0, 2.28], [-5.88, 2.17, 2.29], [-7.13, 4.36, 2.26], [-2.06, -0.02, 2.27], [-3.34, 2.17, 2.3], [-4.6, 4.38, 2.29], [-10.91, 3.65, 4.32], [-5.86, -0.73, 4.33], [-7.13, 1.45, 4.33], [-8.39, 3.64, 4.31], [-3.32, -0.74, 4.32], [-4.6, 1.45, 4.35], [-5.85, 3.64, 4.34], [-7.1, 5.83, 4.31], [-2.06, 1.44, 4.34], [-12.17, 1.46, 4.34], [-13.43, 3.65, 4.34], [-8.38, -0.74, 4.33], [-9.65, 1.44, 4.33], [-9.63, 2.91, 6.37], [-10.9, 5.11, 6.37], [-5.87, 0.74, 6.4], [-7.11, 2.91, 6.37], [-8.36, 5.11, 6.34], [-3.33, 0.73, 6.4], [-4.59, 2.93, 6.42], [-5.81, 5.12, 6.36], [-0.78, 0.72, 6.41], [-10.9, 0.71, 6.4], [-12.15, 2.92, 6.4], [-7.1, -1.46, 6.4], [-8.39, 0.71, 6.4], [-8.36, 2.16, 8.43], [-9.61, 4.37, 8.39], [-4.63, 0.0, 8.43], [-5.84, 2.21, 8.48], [-7.05, 4.37, 8.35], [-2.06, 0.01, 8.44], [-3.34, 2.19, 8.49], [-4.51, 4.42, 8.51], [-14.65, 4.38, 8.49], [-9.65, -0.04, 8.5], [-10.87, 2.14, 8.44], [-12.13, 4.35, 8.45], [-7.13, -0.01, 8.49], [-12.09, 1.41, 10.58], [-9.51, 1.42, 10.54], [-13.35, 3.58, 10.56], [-5.9, -0.86, 10.52], [-10.75, 3.53, 10.46], [-3.42, -0.72, 10.42], [-7.05, 1.44, 10.56], [-4.64, 1.41, 10.56], [-8.26, 3.65, 10.41], [-2.12, 1.49, 10.55], [-5.7, 3.62, 10.58], [-8.39, -0.75, 10.59], [8.04, 2.89, 0.17], [-2.1, 2.92, 0.22], [-3.37, 5.14, 0.23], [1.7, 0.74, 0.18], [0.41, 2.9, 0.18], [-0.86, 5.1, 0.19], [-2.07, 7.3, 0.19], [2.98, 2.9, 0.22], [1.66, 5.06, 0.24], [0.44, 7.26, 0.19], [5.54, 2.9, 0.23], [4.22, 5.09, 0.28], [2.95, 7.27, 0.22], [-5.86, 6.56, 2.25], [-0.82, 2.17, 2.26], [-2.09, 4.37, 2.28], [-3.33, 6.58, 2.26], [1.7, 2.19, 2.26], [0.42, 4.36, 2.27], [-0.81, 6.56, 2.26], [4.25, 2.19, 2.27], [2.96, 4.37, 2.3], [1.72, 6.55, 2.28], [6.79, 2.17, 2.26], [5.51, 4.36, 2.29], [4.24, 6.56, 2.3], [-2.06, 5.84, 4.32], [2.99, 1.47, 4.33], [1.71, 3.64, 4.34], [0.46, 5.83, 4.33], [5.52, 1.46, 4.31], [4.25, 3.64, 4.34], [2.99, 5.83, 4.35], [1.75, 8.02, 4.33], [6.79, 3.63, 4.32], [-3.33, 3.64, 4.35], [-4.57, 5.84, 4.32], [0.46, 1.45, 4.34], [-0.81, 3.63, 4.34], [-0.78, 5.1, 6.39], [-2.0, 7.32, 6.34], [2.98, 2.93, 6.4], [1.74, 5.11, 6.41], [0.5, 7.3, 6.38], [5.52, 2.92, 6.37], [4.27, 5.1, 6.41], [3.03, 7.3, 6.4], [8.09, 2.92, 6.38], [-2.06, 2.89, 6.41], [-3.3, 5.1, 6.38], [1.75, 0.74, 6.41], [0.46, 2.91, 6.42], [0.5, 4.38, 8.48], [-0.72, 6.57, 8.42], [4.23, 2.2, 8.43], [3.01, 4.4, 8.48], [1.8, 6.6, 8.44], [6.77, 2.22, 8.37], [5.52, 4.37, 8.48], [4.3, 6.56, 8.47], [-5.66, 6.65, 8.35], [-0.78, 2.15, 8.49], [-2.01, 4.32, 8.45], [-3.16, 6.57, 8.38], [1.74, 2.19, 8.5], [1.66, 8.14, 10.53], [-3.23, 3.65, 10.58], [-0.59, 3.54, 10.56], [2.98, 1.32, 10.52], [-1.73, 5.59, 10.49], [5.42, 1.44, 10.42], [1.82, 3.65, 10.57], [4.22, 3.61, 10.56], [0.64, 5.95, 10.47], [6.72, 3.76, 10.57], [3.07, 5.89, 10.58], [0.52, 1.41, 10.59], [1.72, 9.46, 0.17], [-8.42, 9.49, 0.22], [-9.69, 11.71, 0.24], [-4.62, 7.31, 0.17], [-5.91, 9.47, 0.18], [-7.18, 11.67, 0.19], [-8.39, 13.87, 0.19], [-3.34, 9.47, 0.22], [-4.66, 11.62, 0.24], [-5.88, 13.82, 0.19], [-0.77, 9.47, 0.23], [-2.09, 11.66, 0.28], [-3.37, 13.84, 0.22], [-12.18, 13.13, 2.26], [-7.14, 8.74, 2.26], [-8.41, 10.94, 2.28], [-9.66, 13.15, 2.27], [-4.61, 8.76, 2.25], [-5.89, 10.93, 2.27], [-7.13, 13.13, 2.26], [-2.06, 8.76, 2.26], [-3.35, 10.94, 2.3], [-4.61, 13.12, 2.28], [0.48, 8.74, 2.26], [-0.8, 10.94, 2.29], [-2.08, 13.14, 2.29], [-8.38, 12.4, 4.33], [-3.31, 8.04, 4.31], [-4.6, 10.21, 4.34], [-5.86, 12.4, 4.32], [-0.78, 8.03, 4.31], [-2.06, 10.22, 4.34], [-3.32, 12.4, 4.34], [-4.58, 14.59, 4.33], [0.48, 10.21, 4.33], [-9.64, 10.2, 4.35], [-10.9, 12.4, 4.34], [-5.84, 8.03, 4.32], [-7.12, 10.2, 4.34], [-7.1, 11.66, 6.38], [-8.38, 13.86, 6.37], [-3.31, 9.51, 6.39], [-4.58, 11.69, 6.4], [-5.84, 13.87, 6.37], [-0.77, 9.49, 6.38], [-2.04, 11.68, 6.4], [-3.29, 13.87, 6.4], [1.75, 9.47, 6.41], [-8.36, 9.45, 6.41], [-9.62, 11.66, 6.4], [-4.51, 7.33, 6.35], [-5.83, 9.47, 6.42], [-5.81, 10.96, 8.46], [-7.1, 13.13, 8.39], [-2.05, 8.8, 8.4], [-3.31, 10.99, 8.47], [-4.54, 13.18, 8.44], [0.45, 8.75, 8.47], [-0.8, 10.94, 8.47], [-2.01, 13.14, 8.48], [-12.15, 13.14, 8.49], [-7.06, 8.76, 8.5], [-8.34, 10.9, 8.45], [-9.63, 13.11, 8.44], [-4.49, 8.79, 8.53], [-4.63, 14.73, 10.53], [-9.58, 10.22, 10.57], [-6.99, 10.3, 10.55], [-10.88, 12.35, 10.56], [-3.84, 6.65, 10.62], [-8.28, 12.35, 10.43], [-1.23, 7.94, 10.48], [-4.54, 10.37, 10.57], [-2.15, 10.22, 10.54], [-5.78, 12.58, 10.46], [0.35, 10.18, 10.56], [-3.28, 12.51, 10.58], [-5.69, 8.25, 10.61], [-6.9, 5.99, 10.51]]}, "run_times": ["search for forms and paths on the learned potential PET-MAD, 8 runs (107 to 417 atoms): 3 to 5,252 s each on 8 vCPUs (AMD EPYC, Intel Xeon).", "search for forms and paths on the learned potential PET-MAD, 2 runs (416 to 418 atoms): 5,735 to 6,791 s each on 60 vCPUs (AMD EPYC, Intel Xeon).", "force constants on the learned potential PET-MAD, from which DFT's optimiser starts, 20 runs (416 to 417 atoms): 66 to 278 s each on 32 vCPUs (AMD EPYC, Intel Xeon).", "r²SCAN relaxations of forms, paths and saddles in the DFT code, 23 runs (416 to 417 atoms): 20 to 154 s each on one H100.", "search for forms and paths on the learned potential PET-MAD, 7 runs (416 to 417 atoms): 3 to 205 s each on 32 vCPUs (AMD EPYC, Intel Xeon).", "r²SCAN single point, with a search for lower electronic states, in the DFT code, 19 runs (107 to 417 atoms): 35 to 313 s each on one H100.", "PBEsol stresses of the perfect crystal, for its lattice, in the DFT code (1 atoms): 4 s on 16 vCPUs (AMD EPYC).", "PBEsol single point, with a search for lower electronic states, in the DFT code, 7 runs (416 to 417 atoms): 63 to 81 s each on one H100.", "RPBE stresses of the perfect crystal, for its lattice, in the DFT code (1 atoms): 5 s on 16 vCPUs (AMD EPYC).", "RPBE single point, with a search for lower electronic states, in the DFT code, 7 runs (416 to 417 atoms): 82 to 99 s each on one H100.", "r²SCAN relaxations of forms, paths and saddles in the DFT code, 5 runs (107 to 108 atoms): 249 to 477 s each on 8 vCPUs (AMD EPYC 9755).", "PBEsol single point, with a search for lower electronic states, in the DFT code, 4 runs (107 to 108 atoms): 311 to 678 s each on 8 vCPUs (AMD EPYC, AMD EPYC 9755).", "RPBE single point, with a search for lower electronic states, in the DFT code, 4 runs (107 to 108 atoms): 339 to 638 s each on 8 vCPUs (AMD EPYC, AMD EPYC 9755).", "r²SCAN single point, with a search for lower electronic states, in the DFT code (108 atoms): 371 s on 16 vCPUs (AMD EPYC)."]}